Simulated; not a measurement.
{"film": "amorphous In–Zn oxide (In:Zn = 2:1)", "defect": "an oxygen vacancy", "method": "Plane-wave PAW DFT in VASP 6.6.1, with the potentials In_d, Ga_d_GW, Zn, O and H, at 450 eV, in a periodic amorphous cell of about 72 metal atoms, made self-consistent at the one k-point (¼, ¼, ¼). Each run begins with a rough one in PBEsol, which in a charged cell gives a BRMIX warning, as it starts from neutral atoms. Every run is a single point at a structure that r²SCAN relaxed in our DFT code, in a cell that a learned potential had quenched. A defect's structure is a minimum from a search about one site. It needn't be the lowest there, nor its charge the stable one. The cell has one defect for about 100 O, and a uniform background cancels any charge. Its O are matched to the perfect film's by the least movement, which also names any vacant site, and a distance from the defect is from the nearest of that site and its H. r²SCAN and LAK are meta-GGAs, and HSE06 is a screened hybrid. A shift is a core electron's binding energy, as XPS sees it, less its element's mean in the perfect cell. An initial-state shift has no hole, and is that of the depth of r²SCAN's 1s level, for the metals too. A shift with the hole comes from the cost in total energy of taking an electron from one atom's O 1s, In 3d, Ga 2p or Zn 2p shell and out of the cell, while the valence electrons relax, without spin, and the atoms and the other core electrons are held. That cost less the 1s level's depth is set against its mean over eight O, or two atoms of that metal, drawn at random from the perfect cell, and the difference is added to the initial-state shift. A defect's cell is aligned with the perfect one on the levels of the half of the atoms that lie furthest from the defect. The atoms described are any hydroxyl's O, the nearest metal to any H on metal and, where electrons are trapped, the nearby metal or pair of metals whose spheres gain most s electrons in r²SCAN. Beside an H, those must also match the metals that hold the electrons in our DFT code. If that leaves no O or no metal, the most changed one is added, which is that within 4 Å whose 1s level the defect moves most, up or down. In, Ga and Zn count as bonded to O within 2.65, 2.35 and 2.5 Å, and to H within 2.45, 2.2 and 2.25, and H to O within 1.3.", "film's_making": "The film is modelled by 8 cubic, periodic and stoichiometric cells of 168 atoms, with no surface and no hydrogen of their own. A learned potential cooled each from a melt, at 30 K/ps from 1,900 to 700 K, at no pressure. Most compositions were cooled more slowly, but those like this one then tend to crystallise. r²SCAN relaxed the cells to zero pressure, though a cube keeps a shear stress of about 1 GPa, and aged them: it put a vacancy (neutral, and +2) or a proton at each O, or a hydride beside each metal atom, relaxed, undid that and relaxed again, and kept any form that was over 0.04 eV lower with no O–O or metal–metal bond. A wider search can still find lower ones. A sputtered or ALD film isn't made so, and its structure may differ.", "known_errors": "An initial-state shift can have the wrong sign beside a defect: in our first 450 or so defects, r²SCAN's hole added 0.4 to 1.0 eV at a hydroxyl, and took 0.3 to 1.0 eV from a metal with trapped electrons, 0.2 ± 0.1 from a hydride's metal and 0.1 ± 0.2 from an O beside a vacancy. Beside a charged defect that was alone, with no free carriers, the shifts would be roughly 0.2 eV higher for each positive charge and lower for each negative one, which can be 100% of them, and that isn't added. The few drawn atoms leave the zero of the shifts with a hole unsure by about 0.04 eV, or 8% of a shift of 0.5 eV. In five defects' cells, a cutoff of 600 eV or four k-points moved r²SCAN's shifts by at most 0.01 eV, or 2% of their mean size. Between gases, such shifts were within about 5% of those of PySCF with all electrons, though each metal had only two or three gases. No larger cell was tried, and no second code has repeated a film.", "lab_check": "Against hydroxyls' measured O 1s shifts in eight crystalline hydroxides and oxyhydroxides, r²SCAN's were 14% (0.16 eV) off on average, mostly too small, which passes our bar of 25%. LAK's and HSE06's were 12% off. In amorphous InGaZnO₄, ZnGa₂O₄ and ZnAl₂O₄, seven separations of O 1s from a metal's line, less the same in that metal's own oxide, were 92% (0.23 eV) off in r²SCAN, which misses that bar, though the sources themselves scatter by 0.1 to 0.3 eV. The shifts of metal–metal bonds in GaSe and InSe had the right sign and were 33% too small, but are too few for a test. No shift at a vacancy or a hydride was checked.", "series": "XPS shifts: oxygen vacancies in amorphous In–Zn oxide (In:Zn = 2:1)", "cell": {"name": "cell 5, site 150, from a later search", "atoms_with_no_defect": "In48 Zn24 O96", "side_Å": 12.98, "film's_density_g/cm³": 6.48}, "charge": "+2", "metals_about_the_vacant_site_in_the_perfect_film": "In3Zn", "atoms_within_4_Å_of_the_defect_or_described_below,_by_their_numbers_in_this_cell,_xyz_in_Å": "the vacant site: 0.00 0.00 0.00; O 83: -1.31 0.76 -1.21; O 88: 0.34 0.86 1.77; In 26: 0.21 2.02 0.00; Zn 60: 2.25 -0.70 -0.51; O 138: 2.16 1.23 -0.21; In 29: -0.51 -0.78 -2.35; In 17: -1.39 -0.06 2.14; O 72: -1.81 -1.92 -0.98; O 112: 1.49 -1.38 -2.09; Zn 55: -3.02 -0.42 -0.81; O 122: 2.75 -1.28 1.31; O 76: -3.17 0.23 1.06; In 0: 2.48 0.90 2.10; O 134: -1.76 2.88 0.36; O 91: -1.49 -2.04 2.54; O 95: 0.12 3.17 -1.91; O 154: 0.59 0.63 -3.66; Zn 63: 1.99 -3.12 0.91; In 42: -1.90 -3.21 0.84; In 35: -2.05 2.70 -1.81; O 145: 0.21 -3.79 0.75", "atoms": [{"line": "O 1s of atom 88", "is": "the most changed O within 4 Å", "neighbours_(and_how_many_O_each_metal_has)": "In at 2.00 Å (4 O), In at 2.12 Å (6 O), In at 2.16 Å (6 O)", "from_the_defect_Å": 2.0, "in_the_perfect_film": "In at 2.07 Å (5 O), In at 2.14 Å (6 O), In at 2.20 Å (6 O)", "moved_from_there_Å": 0.69, "initial-state_shift_in_r²SCAN_eV": 0.11, "of_which_the_change_from_the_perfect_film_eV": 0.46, "shift_with_the_hole_eV": {"r²SCAN": 0.23, "LAK": 0.27, "HSE06": 0.27}}, {"line": "In 3d of atom 29", "is": "the most changed metal within 4 Å", "neighbours": "O at 2.08, 2.10, 2.21, 2.22, 2.30 and 2.33 Å; nearest metal Zn at 2.97 Å", "from_the_defect_Å": 2.53, "in_the_perfect_film": "O at 2.10, 2.10, 2.16, 2.17, 2.27 and 2.28 Å; nearest metal Zn at 3.00 Å", "moved_from_there_Å": 0.43, "initial-state_shift_in_r²SCAN_eV": 0.2, "of_which_the_change_from_the_perfect_film_eV": 0.44, "shift_with_the_hole_eV": {"r²SCAN": 0.24, "LAK": 0.26, "HSE06": 0.21}}], "other_atoms_within_4_Å": {"columns": "the atom (and its neighbours), its distance from the defect in Å, its initial-state shift in r²SCAN, and the change in that from the perfect film, in eV", "rows": ["O 83 (In3Zn, was In2Zn2) 1.94 0.10 0.19", "In 26 (6 O) 2.03 -0.34 0.00", "Zn 60 (4 O, was 5 O) 2.41 0.23 0.14", "O 138 (In3Zn, was In4Zn) 2.49 0.02 -0.05", "In 17 (4 O, was 5 O) 2.56 0.38 0.23", "O 72 (In3Zn) 2.82 0.07 0.33", "O 112 (In2Zn2) 2.91 0.19 0.29", "Zn 55 (4 O) 3.16 0.39 0.27", "O 122 (In3Zn2) 3.30 0.27 0.05", "O 76 (In2Zn2) 3.35 0.78 0.23", "In 0 (6 O) 3.37 0.05 0.18", "O 134 (In4) 3.39 -0.01 -0.37", "O 91 (In3) 3.58 0.30 0.21", "O 95 (In3Zn) 3.70 0.08 -0.26", "O 154 (In4) 3.76 0.10 0.06", "Zn 63 (4 O) 3.81 0.13 -0.13", "In 42 (6 O) 3.82 -0.22 0.06", "In 35 (6 O) 3.84 -0.20 -0.15", "O 145 (In2Zn) 3.87 -0.23 0.00"]}, "initial-state_shifts_in_r²SCAN_of_the_cell's_95_O": {"mean_change_from_the_perfect_film_of_the_12_within_4_Å_eV": 0.1, "greatest_eV": {"here": 0.78, "at_the_same_sites_in_the_perfect_film": 0.73}, "number_over_+0.8_eV": {"here": 0, "at_the_same_sites_in_the_perfect_film": 0}}, "rough_addition_to_the_shifts_beside_the_defect_if_it_were_alone,_with_no_background_or_free_carriers,_as_a_point_charge_in_the_film's_calculated_static_permittivity_eV": 0.36, "mean_seconds_for_one_hole_on_16_vCPUs,_with_the_last_two_starting_from_r²SCAN's_orbitals": {"the start in PBEsol": 243, "r²SCAN": 558, "LAK": 814, "HSE06": 2689}, "run_times": ["r²SCAN ground state, with core levels and field gradients, in VASP, 2 runs (167 to 168 atoms): 740 to 785 s each on 16 vCPUs (AMD EPYC, Intel Xeon).", "single points with a core hole in r²SCAN, then LAK, then HSE06, in VASP, 2 runs (167 atoms): 3,617 to 4,997 s each on 16 vCPUs (AMD EPYC).", "LAK ground state, with core levels and field gradients, in VASP (167 atoms): 981 s on 16 vCPUs (AMD EPYC).", "HSE06 ground state, with core levels and field gradients, in VASP (167 atoms): 2,868 s on 16 vCPUs (AMD EPYC)."]}